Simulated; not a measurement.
{"formula": "C14H18N2O5", "space_group": "P-1", "property": "relaxed structure and formation energy", "method": {"name": "r²SCAN+rVV10", "program": "dft", "known_error": "On molecular and organic crystals with hydrogen in our tests, none with a Hubbard U, it put 14 formation energies 0.1 eV per atom below their measured enthalpies, and made volumes 5% too small, on average. Its competing phases and elements may have used any of our builds. Put on one zero, their energies agreed within 0.13 meV per atom in nine of ten, but about one magnetic run in fifty ended in another state."}, "notes": ["The hull is built from a list of measured and predicted phases of these elements, in the same method. Most of those were relaxed by a learned potential and then loosely by DFT, which in a few left the potential's cell as it was.", "The formation energy leaves out zero-point energy, which matters with so much hydrogen, and in our tests those of compounds rich in N–H bonds lay 0.06 to 0.19 eV per atom below their measured enthalpies.", "The cohesive energy is relative to free atoms, and not to free molecules.", "An organic compound can lie far above the hull and still keep, since its bonds change only over high barriers.", "The groups are judged by their atoms' distances, and leave out bonds to metals.", "A label such as C1 counts that element's sites, in the structure's order.", "The formation energy is relative to graphite, H₂ molecules, O₂ molecules and N₂ molecules.", "Our list of phases has no other structure of this formula, so none was compared.", "In a crystal of molecules, the gap in r²SCAN+rVV10 was typically 35 to 45% narrower than by G₀W₀ in our tests."], "structure": {"cell": {"a": 5.438, "b": 10.327, "c": 12.133, "alpha": 85.38, "beta": 82.26, "gamma": 76.42}, "sites": [["C", "2i", 0.0189, 0.2159, 0.4375], ["C", "2i", 0.0141, 0.3181, 0.5182], ["C", "2i", 0.0576, 0.2092, 0.1136], ["C", "2i", 0.0818, 0.8049, 0.0643], ["C", "2i", 0.0787, 0.2368, -0.0006], ["C", "2i", 0.1235, 0.8576, 0.8335], ["C", "2i", 0.1367, 0.8923, 0.7093], ["C", "2i", 0.1444, 0.7757, 0.6397], ["C", "2i", 0.2481, 0.9951, 0.3846], ["C", "2i", 0.2665, 0.8702, 0.0119], ["C", "2i", 0.285, 0.8964, 0.8976], ["C", "2i", 0.3044, 0.4438, 0.2484], ["C", "2i", 0.3339, 0.6528, 0.6573], ["C", "2i", 0.4114, 0.4699, 0.1298], ["H", "2i", 0.064, 0.268, 0.5975], ["H", "2i", 0.0911, 0.2533, 0.7957], ["H", "2i", 0.1113, 0.9174, 0.2647], ["H", "2i", 0.1712, 0.6137, 0.4698], ["H", "2i", 0.1199, 0.4181, 0.2548], ["H", "2i", 0.1876, 0.2382, 0.1621], ["H", "2i", 0.1557, 0.3768, 0.4891], ["H", "2i", 0.2224, 0.2873, 0.9584], ["H", "2i", 0.2751, 0.5471, 0.0889], ["H", "2i", 0.309, 0.9308, 0.6847], ["H", "2i", 0.287, 0.5284, 0.2993], ["H", "2i", 0.3345, 0.0993, 0.5051], ["H", "2i", 0.3432, 0.3829, 0.7074], ["H", "2i", 0.3915, 0.9012, 0.0617], ["H", "2i", 0.4275, 0.9485, 0.8572], ["H", "2i", 0.4521, 0.3795, 0.0835], ["H", "2i", 0.4471, 0.2296, 0.6959], ["H", "2i", 0.4125, 0.4956, 0.8735], ["O", "2i", 0.0619, 0.7843, 0.1765], ["O", "2i", 0.3189, 0.5413, 0.6345], ["O", "2i", 0.3486, 0.2966, 0.7473], ["O", "2i", 0.4349, 0.8997, 0.3959], ["O", "2i", 0.4697, 0.3267, 0.2958], ["N", "2i", 0.0845, -0.0012, 0.3113], ["N", "2i", 0.2058, 0.1021, 0.4499]], "relaxed_in": "r²SCAN+rVV10", "before_relaxation": {"source": "a measured one from the Crystallography Open Database", "space_group": "P-1", "cell": {"a": 5.686, "b": 10.719, "c": 12.198, "alpha": 85.27, "beta": 83.99, "gamma": 74.94}, "sites": [["C", "2i", 0.0263, 0.2156, 0.4318], ["C", "2i", 0.028, 0.3158, 0.5103], ["C", "2i", 0.0585, 0.2025, 0.1135], ["C", "2i", 0.0753, 0.808, 0.0644], ["C", "2i", 0.0795, 0.2277, 0.0002], ["C", "2i", 0.1158, 0.8571, 0.8356], ["C", "2i", 0.1283, 0.8895, 0.7116], ["C", "2i", 0.1335, 0.7754, 0.6439], ["C", "2i", 0.2456, 0.9978, 0.3849], ["C", "2i", 0.2533, 0.8659, 0.0149], ["C", "2i", 0.2718, 0.8906, 0.9016], ["C", "2i", 0.3123, 0.4391, 0.2498], ["C", "2i", 0.3196, 0.6545, 0.6648], ["C", "2i", 0.3936, 0.4702, 0.1327], ["H", "2i", 0.0316, 0.2776, 0.5843], ["H", "2i", 0.0634, 0.2371, 0.8022], ["H", "2i", 0.1038, 0.935, 0.2766], ["H", "2i", 0.1164, 0.6144, 0.4947], ["H", "2i", 0.1516, 0.4227, 0.2537], ["H", "2i", 0.1642, 0.2261, 0.1563], ["H", "2i", 0.1701, 0.3484, 0.4917], ["H", "2i", 0.1971, 0.2686, 0.9677], ["H", "2i", 0.2659, 0.5355, 0.1005], ["H", "2i", 0.2775, 0.9183, 0.6899], ["H", "2i", 0.3013, 0.5121, 0.2938], ["H", "2i", 0.304, 0.0987, 0.4982], ["H", "2i", 0.341, 0.36, 0.714], ["H", "2i", 0.3605, 0.8883, 0.0577], ["H", "2i", 0.391, 0.9304, 0.8691], ["H", "2i", 0.4294, 0.3936, 0.092], ["H", "2i", 0.441, 0.227, 0.701], ["H", "2i", 0.4623, 0.4985, 0.8696], ["O", "2i", 0.0583, 0.789, 0.1772], ["O", "2i", 0.3022, 0.5469, 0.6493], ["O", "2i", 0.3417, 0.289, 0.7466], ["O", "2i", 0.4249, 0.904, 0.3979], ["O", "2i", 0.4864, 0.3251, 0.2935], ["N", "2i", 0.083, 0.0028, 0.3131], ["N", "2i", 0.2088, 0.1028, 0.4469]]}}, "values": {"formation_energy_eV_per_atom": -0.357, "energy_above_hull_meV_per_atom": 148, "cohesive_energy_eV_per_atom": 4.81, "band_gap_eV": 3.06, "gap_is_direct": false, "least_direct_gap_eV": 3.1, "density_g_per_cm3": 1.49, "volume_Å3_per_atom": 8.4, "magnetic_order": "none", "covalent_groups_of_non_metals_per_formula_unit": {"C14H16N2O4": 1, "H2O": 1}, "dimensions_of_bonding": 0, "is_polar": false, "nearest_neighbours_Å": {"H–O": 0.98, "H–N": 1.02, "C–H": 1.08, "C–O": 1.23, "C–C": 1.36}, "neighbours": {"C1": "2 C at 1.36 and 1.49 Å and 1 N at 1.37 Å", "C2 and C14": "3 H at 1.08 to 1.09 Å and 1 C at 1.49 to 1.51 Å", "C3, C5, C10 and C11": "1 H at 1.08 to 1.09 Å and 2 C at 1.39 to 1.40 Å (C–C–C 120 to 121°)", "C4": "1 O at 1.35 Å and 2 C at 1.39 and 1.40 Å", "C6 and C8": "3 C at 1.36 to 1.52 Å", "C7": "1 H at 1.10 Å, 1 N at 1.47 Å and 2 C at 1.52 Å", "C9": "1 O at 1.25 Å and 2 N at 1.33 and 1.37 Å", "C12": "2 H at 1.09 Å (109° apart), 1 O at 1.46 Å and 1 C at 1.51 Å (O–C–C 109°)", "C13": "2 O at 1.23 and 1.34 Å and 1 C at 1.46 Å", "H1, H4, H5, H6, H7, H8, H9, H10, H11, H14, H15, H16 and H18": "1 C at 1.08 to 1.10 Å", "H2": "1 O at 1.01 Å, facing 1 O at 1.59 Å (O–H···O 174°)", "H3 and H12": "1 N at 1.02 to 1.03 Å, facing 1 O at 1.85 to 1.90 Å (N–H···O 164 to 178°)", "H13 and H17": "1 O at 0.98 Å, facing 1 O at 1.76 to 1.78 Å (O–H···O 168 to 178°)", "O1": "1 H at 1.01 Å and 1 C at 1.35 Å", "O2 and O4": "1 C at 1.23 to 1.25 Å", "O3": "2 H at 0.98 Å (106° apart)", "O5": "2 C at 1.34 and 1.46 Å (117° apart)", "N1 and N2": "1 H at 1.02 to 1.03 Å and 2 C at 1.33 to 1.47 Å (C–N–C 124 to 127°)"}, "lowest_mixture_of_other_formulas": [{"formula": "NH3·H2O", "space_group": "Pbca", "share_of_atoms": 0.359, "formation_energy_eV_per_atom": -0.675}, {"formula": "C", "share_of_atoms": 0.346}, {"formula": "H2O", "space_group": "R-3", "share_of_atoms": 0.231, "formation_energy_eV_per_atom": -1.067, "structure_is_from": "the Materials Project"}, {"formula": "CH4", "space_group": "I-43m", "share_of_atoms": 0.064, "formation_energy_eV_per_atom": -0.258, "structure_is_from": "the Materials Project"}], "energy_above_that_mixture_meV_per_atom": 148}, "measured": ["Measured at 292 K: a = 5.686 Å, b = 10.719 Å, c = 12.198 Å, α = 85.27°, β = 83.99° and γ = 74.94° (Nayak et al., Acta Crystallographica E, 2009; COD 2223417). The relaxed volume is 8.1% smaller. In the measured cell, the relaxed fractional coordinates put every atom but H within 0.21 Å of its measured place, and every H within 0.42 Å. A measured place of H is often rough, above all where it was found with X-rays, which hardly see H and put it too near the atom that it is bonded to."], "notes_on_the_results": {"notes": ["DFT reaches this structure both by itself and after a learned potential has taken the relaxation's first steps. No distortion of lower symmetry was looked for, except any that an order of spins or orbitals brings, so the crystal may be unstable against one.", "Its volume ends 8% smaller than in the measured structure from which it began. The calculation leaves out thermal and zero-point expansion.", "The strongest bonds, judged by their lengths, form separate C₁₄H₁₆O₄N₂ and H₂O groups, and the shortest contact between those is H–O at 1.59 Å. Between atoms other than H it is O–O at 2.59 Å.", "No moments survive from a start with parallel spins.", "The band gap is indirect, from the zone-boundary point k = (0, 0, 0.5) to the zone-boundary point k = (0.5, 0.5, 0.5). The least direct gap lies at the zone-boundary point k = (0.5, 0.5, 0.5). Here k is in the reciprocal axes of the conventional cell."]}, "run_times": {"relaxation_and_ground_state": ["The learned potential PET-MAD, first guess at the structure, which DFT may not use (78 atoms): 65 s on 4 vCPUs (AMD EPYC).", "r²SCAN+rVV10 single point, 2 runs (78 atoms, 16 k-points, spin-polarised): 20 to 22 s each on 16 vCPUs (AMD EPYC).", "r²SCAN+rVV10 relaxation, 5 runs (78 atoms): from 13 s (16 k-points, 2 steps) to 83 s (16 k-points, 18 steps) on 16 vCPUs (AMD EPYC), summing to 2.9 min.", "r²SCAN+rVV10 single point with band energies, 2 runs (78 atoms, 16 k-points): 14 s (bands at 22 k-points) and 27 s (bands at 82 k-points) on 16 vCPUs (AMD EPYC).", "Together these used 72 vCPU-minutes."]}}